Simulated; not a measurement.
{"formula": "Sr3CaNi2W2O12", "space_group": "P1", "property": "Bader charges", "method": {"name": "r²SCAN+U (U = 2.4 eV on Ni and 3 eV on W), with Bader's analysis of the density", "program": "our DFT code", "known_error": "In our tests on over 100 crystals, our DFT code's and VASP's mean charges of an element differed by 0.01 e in the median, and by about 0.3 e at most, in perchlorates, where our DFT code's match a calculation with all the electrons."}, "notes": ["A Bader charge is not an oxidation state: in a salt it's usually smaller, and in an alloy it also counts how the atoms share the space.", "Our own script averages the atoms' charges, and gives any maximum of the density on a bond between two like atoms of a non-metal or metalloid to those atoms.", "The values leave out spin–orbit coupling.", "The remaining notes are on the crystal's structure and ground state.", "In our tests on oxides of divalent Mn or Ni, the gap in r²SCAN with a U was mostly too narrow, by up to 1.8 eV.", "r²SCAN+U can choose the wrong magnetic order, or give one to a crystal that really has none."], "structure": {"cell": {"a": 5.553, "b": 5.56, "c": 7.855, "alpha": 90.08, "beta": 90.03, "gamma": 90}, "sites": [["Sr", "1a", 0, 0, 0], ["Sr", "1a", 0.009, 0.0439, 0.5013], ["Sr", "1a", 0.5072, 0.5047, 0.0009], ["Ca", "1a", 0.5015, 0.5581, 0.4992], ["Ni", "1a", 0.0055, 0.5227, 0.7491], ["Ni", "1a", 0.5053, 0.0252, 0.2519], ["W", "1a", 0.0039, 0.523, 0.2538], ["W", "1a", 0.5072, 0.0241, 0.748], ["O", "1a", 0.0574, 0.5174, 0.0118], ["O", "1a", 0.2194, 0.7913, 0.2767], ["O", "1a", 0.2373, 0.81, 0.7276], ["O", "1a", 0.2786, 0.3185, 0.2933], ["O", "1a", 0.3039, 0.2991, 0.7086], ["O", "1a", 0.4516, 0.0422, 0.9896], ["O", "1a", 0.5579, 0.9927, 0.5085], ["O", "1a", 0.7178, 0.7543, 0.7816], ["O", "1a", 0.7388, 0.7382, 0.2201], ["O", "1a", 0.7782, 0.233, 0.7716], ["O", "1a", 0.7967, 0.2511, 0.2277], ["O", "1a", 0.9328, 0.5263, 0.4924]], "relaxed_in": "r²SCAN+U (U = 2.4 eV on Ni and 3 eV on W)", "starting_structure": "a calculated one from the Materials Project"}, "values": {"mean_charges_e": {"Sr": 1.64, "Ca": 1.64, "Ni": 1.38, "W": 3.16, "O": -1.3}, "mean_basin_volumes_Å3": {"Sr": 15.4, "Ca": 12.0, "Ni": 8.6, "W": 8.3, "O": 12.5}}, "ground_state": {"method": "r²SCAN+U", "program": "our DFT code", "energy_above_hull_meV_per_atom": 10, "magnetic_order": "antiferromagnetic"}, "run_times": {"this_property": ["Our DFT code, r²SCAN+U single point with Bader charges (40 atoms, 90 k-points, spin-polarised): 5.2 min on 16 vCPUs (AMD EPYC)."]}}